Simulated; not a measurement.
{"formula": "RhIrCuGa", "space_group": "F-43m", "property": "plasma frequency and Fermi velocity", "method": {"name": "r²SCAN", "program": "The DFT code and BoltzTraP2 26.3.1", "known_error": "In our tests on 28 metals, its plasma frequencies missed the measured ones by 13% in the median and were mostly too high, most of all in the magnets Fe and FeSn, at 1.7 and 2.6 times the measured."}, "notes": ["BoltzTraP2 interpolated the bands from 328 irreducible k-points. The sums over the Fermi surface are at 300 K, without spin–orbit coupling. The plasma frequency is Drude's, unscreened. All electrons are taken to have one mean free path λ, which isn't calculated. Correlations that make electrons heavier are left out."], "structure": {"cell": {"a": 5.955}, "sites": [["Rh", "4a", 0, 0, 0], ["Ir", "4b", 0.5, 0.5, 0.5], ["Cu", "4c", 0.25, 0.25, 0.25], ["Ga", "4d", 0.75, 0.75, 0.75]], "relaxed_in": "r²SCAN", "starting_structure": "a calculated one from the Alexandria database"}, "values": {"plasma_frequency_eV": 6.13, "rms_fermi_velocity_1e5_m_per_s": 4.78, "resistivity_times_mean_free_path_1e-16_ohm_m2": 7.12}, "ground_state": {"method": "r²SCAN", "program": "dft", "energy_above_hull_meV_per_atom": 86, "magnetic_order": "none"}, "notes_on_the_results": {"notes": ["On their own k-mesh, these sums have 0.83 states per eV and atom at the Fermi level."]}, "run_times": {"this_property": ["r²SCAN single point with band energies, 5 runs (4 atoms, 1,024 k-points): from 10 s (bands at 56 k-points) to 29 s (bands at 320 k-points) on 4 vCPUs (Intel Xeon), summing to 1.7 min.", "BoltzTraP2, band interpolation and Boltzmann transport, 3 runs (4 atoms, 6 bands): from 10 s (56 irreducible k-points) to 12 s (328 irreducible k-points) on 4 vCPUs (AMD EPYC), summing to 34 s.", "Together these used 9.1 vCPU-minutes."]}}